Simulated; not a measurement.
{"formula": "Ba4La2Cu7O15", "space_group": "Cmmm", "property": "relaxed structure and formation energy", "method": {"name": "r²SCAN", "program": "dft", "known_error": "On oxides and halides in our tests, it missed measured formation enthalpies by 0.07 eV per atom and volumes by 1% on average. Its competing phases and elements may have used any of our builds. Put on one zero, their energies agreed within 0.13 meV per atom in nine of ten, but about one magnetic run in fifty ended in another state."}, "notes": ["A learned potential took the relaxation's first steps, and DFT finished it. No distortion of lower symmetry was looked for, except any that an order of spins or orbitals brings, so the crystal may be unstable against one.", "The hull is built from a list of measured and predicted phases of these elements, in the same method. Most of those were relaxed by a learned potential and then loosely by DFT, which in a few left the potential's cell as it was.", "In our tests the cohesive energies of 22 transition metals missed by 0.4 eV per atom on average, and a compound carries its elements' errors in proportion.", "The states at the Fermi level are averaged over about 0.1 eV.", "A label such as Ba1 counts that element's sites, in the structure's order.", "The formation energy is relative to bcc Ba, double hcp La, fcc Cu and O₂ molecules.", "Our list of phases has no other structure of this formula, so none was compared.", "Without a U, r²SCAN can turn an insulating oxide or halide with moments into a metal.", "r²SCAN can give a metal moments that are too large, or that the real one lacks, and can choose the wrong order."], "structure": {"cell": {"a": 3.9, "b": 50.882, "c": 3.912}, "sites": [["Ba", "4i", 0, 0.0413, 0], ["Ba", "4i", 0, 0.1892, 0], ["La", "4i", 0, 0.1155, 0], ["Cu", "2c", 0.5, 0, 0.5], ["Cu", "4j", 0, 0.2697, 0.5], ["Cu", "4j", 0, 0.3489, 0.5], ["Cu", "4j", 0, 0.4206, 0.5], ["O", "2d", 0, 0, 0.5], ["O", "4i", 0, 0.3531, 0], ["O", "4i", 0, 0.4157, 0], ["O", "4j", 0, 0.0849, 0.5], ["O", "4j", 0, 0.1466, 0.5], ["O", "4j", 0, 0.233, 0.5], ["O", "4j", 0, 0.3052, 0.5], ["O", "4j", 0, 0.4638, 0.5]], "relaxed_in": "r²SCAN", "before_relaxation": {"source": "a guess, made by putting other elements into another crystal's structure, and relaxing or resizing it with learned potentials", "space_group": "Cmmm", "cell": {"a": 3.895, "b": 51.011, "c": 3.887}, "sites": [["Ba", "4i", 0, 0.0411, 0], ["Ba", "4i", 0, 0.1896, 0], ["La", "4i", 0, 0.1154, 0], ["Cu", "2c", 0.5, 0, 0.5], ["Cu", "4j", 0, 0.2697, 0.5], ["Cu", "4j", 0, 0.3485, 0.5], ["Cu", "4j", 0, 0.4209, 0.5], ["O", "2d", 0, 0, 0.5], ["O", "4i", 0, 0.3533, 0], ["O", "4i", 0, 0.4155, 0], ["O", "4j", 0, 0.0849, 0.5], ["O", "4j", 0, 0.1465, 0.5], ["O", "4j", 0, 0.233, 0.5], ["O", "4j", 0, 0.3054, 0.5], ["O", "4j", 0, 0.4636, 0.5]]}}, "values": {"formation_energy_eV_per_atom": -1.945, "energy_above_hull_meV_per_atom": 2, "cohesive_energy_eV_per_atom": 5.01, "band_gap_eV": 0.0, "states_at_fermi_level_per_eV_per_atom": 0.2, "unenhanced_sommerfeld_coefficient_mJ_per_K2_per_mol_of_atoms": 0.46, "density_g_per_cm3": 6.47, "volume_Å3_per_atom": 13.86, "magnetic_order": "antiferromagnetic", "kind_of_order_is_decided_in_this_method": true, "net_moment_μB_per_formula_unit": 0.0, "dimensions_of_bonding": 3, "is_polar": false, "nearest_neighbours_Å": {"Cu–O": 1.81, "La–O": 2.5, "Ba–O": 2.77}, "neighbours": {"Ba1 and Ba2": "10 O at 2.77 to 2.96 Å", "La": "8 O (2 at 2.50, 2 at 2.51 and 4 at 2.52 Å) [LaO₈ cube]", "Cu1 and Cu2": "4 O at 1.81 to 1.95 Å [CuO₄ square, angles 86 to 94°]", "Cu3": "5 O (2 at 1.96, 2 at 1.97 and 1 at 2.22 Å) [CuO₅ square pyramid]", "Cu4": "5 O (4 at 1.97 and 1 at 2.20 Å) [CuO₅ square pyramid]", "O1": "2 Cu at 1.95 Å (180° apart) and 4 Ba at 2.87 Å", "O2, O3, O4 and O5": "2 Cu at 1.96 to 1.97 Å (164 to 168° apart), 2 La at 2.50 to 2.52 Å and 2 Ba at 2.90 to 2.96 Å", "O6": "3 Cu (1 at 1.86 and 2 at 1.95 Å) and 2 Ba at 2.96 Å", "O7 and O8": "2 Cu (1 at 1.81 to 1.84 and 1 at 2.20 to 2.22 Å) (180° apart) and 4 Ba at 2.77 to 2.78 Å"}, "shortest_distances_of_other_pairs_Å": {"Cu–Cu": 2.79, "La–Cu": 3.3, "Ba–Cu": 3.37, "Ba–La": 3.75, "Ba–Ba": 3.9, "La–La": 3.9}, "lowest_mixture_of_other_formulas": [{"formula": "Ba2LaCu4O8", "space_group": "Cmmm", "share_of_atoms": 0.833, "formation_energy_eV_per_atom": -1.875, "structure_is_by_analogy": true}, {"formula": "BaLa2CuO5", "space_group": "P4/mbm", "share_of_atoms": 0.071, "formation_energy_eV_per_atom": -2.884, "structure_is_from": "our own calculations"}, {"formula": "Ba4Cu2O7", "space_group": "P2_1/c", "share_of_atoms": 0.052, "formation_energy_eV_per_atom": -2.115, "structure_is_by_analogy": true}, {"formula": "Ba2Cu3O6", "space_group": "P2/m", "share_of_atoms": 0.044, "formation_energy_eV_per_atom": -1.609, "structure_is_from": "Alexandria"}], "energy_above_that_mixture_meV_per_atom": 2}, "notes_on_the_results": {"notes": ["Through its 10 O, Ba1 shares faces with 4 Ba, 1 La and 4 Cu, edges with 1 Ba and 4 Cu, and corners with 6 Ba and 4 La. Through its 10 O, Ba2 shares faces with 4 Ba, 1 La and 4 Cu, edges with 4 Cu, and corners with 4 Ba, 4 La and 2 Cu. Through its 8 O, La shares faces with 2 Ba, edges with 4 La and 8 Cu, and corners with 8 Ba. Through its 4 O, Cu1 shares edges with 8 Ba, and corners with 4 Cu (Cu–O–Cu 180°). Through its 4 O, Cu2 shares edges with 4 Ba and 2 Cu, and corners with 2 Ba and 3 Cu (Cu–O–Cu 172 to 180°). Through their 5 O, Cu3 and Cu4 each share faces with 4 Ba, edges with 4 La, and corners with 5 Cu (Cu–O–Cu 164 to 180°).", "The relaxed crystal is itself among the listed phases, one built by analogy with a form of Ba₄Y₂Cu₇O₁₅."]}, "run_times": {"relaxation_and_ground_state": ["The learned potential PET-MAD, first guess at the structure, which DFT may not use (28 atoms): 13 s on 4 vCPUs (AMD EPYC).", "r²SCAN single point, 23 runs: from 19 s (28 atoms, 42 k-points, spin-polarised) to 2.5 min (28 atoms, 240 k-points, spin-polarised) on 16 vCPUs, summing to 22 min.", "r²SCAN relaxation, 3 runs (spin-polarised, 5 steps): from 44 s (56 atoms, 50 k-points) to 90 s (28 atoms, 110 k-points) on 16 vCPUs, summing to 3.4 min.", "r²SCAN single point with band energies (56 atoms, 128 k-points, bands at 86 k-points, spin-polarised): 4.2 min on 16 vCPUs (Intel Xeon).", "Together these used 8.0 vCPU-hours."]}}